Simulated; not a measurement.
{"formula": "BaPbSe2", "space_group": "Pmm2", "property": "effective masses", "method": {"name": "r²SCAN+rVV10 without spin–orbit coupling or phonons, as the bare bands' conductivity masses, averaged over each edge's carriers at 300 K", "program": "The DFT code and BoltzTraP2 26.3.1", "known_error": "In our tests on two lead chalcogenides, of whose gaps spin–orbit coupling takes much, masses without it were about four times the measured ones or more."}, "notes": ["A carrier's mass is the harmonic mean over directions.", "The distance to the next band is the least at one k-point, among the states within 0.1 eV of the edge.", "Coordinates of k are in the reciprocal axes of the conventional cell.", "The remaining notes are on the crystal's structure and ground state.", "Without spin–orbit coupling, the gap in r²SCAN+rVV10 of a compound of Pb, Bi or Po can be far wider than the real one, as it is in PbTe and Bi₂Te₃.", "With spin–orbit coupling a gap in r²SCAN+rVV10 is usually too narrow, so it needn't be nearer the real one than the gap without."], "caution": "Some of these results are doubtful; see the notes after them.", "values": {"electron_mass_mₑ": 0.28, "electron_masses_by_direction_mₑ": {"along c": 0.2, "along a": 0.22, "along b": 0.94}, "electron_density_of_states_mass_mₑ": 0.35, "effective_density_of_conduction_states_at_300_K_per_cm3": 5.3e+18, "conduction_bottom_at": "zone-boundary point k = (0, 0.5, 0.5)", "distance_to_the_next_conduction_band_eV": 0.37, "hole_mass_mₑ": 0.45, "hole_masses_by_direction_mₑ": {"along b": 0.37, "along c": 0.46, "along a": 0.56}, "hole_density_of_states_mass_mₑ": 0.53, "effective_density_of_valence_states_at_300_K_per_cm3": 9.6e+18, "valence_top_at": "zone-boundary point k = (0, 0.5, 0.5)", "distance_to_the_next_valence_band_eV": 0.63}, "structure": {"cell": {"a": 4.498, "b": 6.378, "c": 4.591}, "sites": [["Ba", "1a", 0, 0, 0], ["Pb", "1d", 0.5, 0.5, 0.4778], ["Se", "1b", 0, 0.5, 0.0553], ["Se", "1c", 0.5, 0, 0.4985]], "relaxed_in": "r²SCAN+rVV10", "starting_structure": "a calculated one from the Alexandria database"}, "ground_state": {"method": "r²SCAN+rVV10", "program": "dft", "energy_above_hull_meV_per_atom": 25, "magnetic_order": "none"}, "notes_on_the_results": {"notes": ["Spin–orbit coupling, which is left out, takes much of HSE06's gap, so the real masses may be far from these, and even several times lighter."]}, "run_times": {"this_property": ["r²SCAN+rVV10 single point with band energies, 4 runs (4 atoms, 72 k-points): from 9 s (bands at 248 k-points) to 20 s (bands at 252 k-points) on 4 vCPUs (AMD EPYC), summing to 55 s.", "r²SCAN+rVV10 single point with band energies, 2 runs (4 atoms, 72 k-points, bands at 320 k-points): 11 to 25 s each on 16 vCPUs (Intel Xeon).", "BoltzTraP2, band interpolation and Boltzmann transport (4 atoms, 5 bands, 773 irreducible k-points): 32 s on 4 vCPUs (AMD EPYC).", "Together these used 15 vCPU-minutes."]}}